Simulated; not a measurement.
{"film": "PtSi", "face": "PtSi(011)", "precursor": "PtCl2(CO)2", "co_reactants": ["SiH3N(CH3)2"], "about": "A calculated cycle of thermal atomic layer deposition (ALD), in growth on one face of the film itself, so it says nothing of nucleation on another material. Its values are calculated, and use a measurement only where they say so. The precursor and the process may never have been tried, and volatility wasn't calculated. * marks an adsorbed species, (g) a gas and (s) a solid. Formulas show which atoms are joined, and no multiple bonds.", "caveat": "In rev-vdW-DF2's tests of this slab with Cl, CO and an adatom, a finer k-mesh than the energies' moved an energy of adsorption by up to 0.02 eV (1.4%), and more held layers by 0.11 eV (9.7%), where the percentages are of those energies' mean size.", "series": ["Thermal ALD on PtSi(011) with SiH3N(CH3)2, in which the metal's precursor changes", "Thermal ALD on PtSi(011) from PtCl2(CO)2, in which the co-reactant changes", "Thermal ALD from PtCl2(CO)2 and SiH3N(CH3)2, in which the film or its face changes"], "conditions": "PtCl2(CO)2 at 10 Pa for 2 s, then SiH3N(CH3)2 at 100 Pa for 10 s, each followed by 5 s in vacuum.", "method": {"slab": "The slab was cut from the crystal at rev-vdW-DF2's lattice (a = 5.657, b = 3.626, c = 5.967 Å), and is 8.2 Å thick, with its lowest 50% of atoms held and Si outermost. In rev-vdW-DF2 it had the lowest surface energy of 37 endings of 9 low-index faces that aren't polar, each in its smallest cell, at chemical potentials midway between those of the film's equilibria with its two neighbouring solids.", "dft": "Plane-wave PAW DFT in our DFT code. Each adsorbed fragment and each step was calculated alone on a slab about 11 to 14 Å wide. Learned potentials proposed poses and paths, and rev-vdW-DF2 gave the structures and the adsorbates' harmonic vibrations. r²SCAN+rVV10, optB88-vdW and RPBE are single points on those. optB88-vdW is close kin to rev-vdW-DF2, so their agreement shows little. RPBE has no dispersion, and can leave a molecule unbound on those structures, which acts as a false barrier to its landing, so its kinetics means little for bulky precursors.", "network": "The steps were listed by rule: the loss of each ligand, the scissions of small fragments, chosen transfers of H and of ligands, and the ways to volatile products. A step outside that list may be faster. A metal complex or silane that any of our cycles doses is taken only in the pose in which it lands, even where a step makes it on the face. Some have a form that is lower by 0.2 to about 2 eV, so such a step can be far too slow. A larger ligand breaks down only by the one or two routes that a rough search with the learned potential PET-MAD found easiest, and takes H in one order. That choice matters: for one Ru precursor, adding other cycles' carbon fragments cut the growth 7 to 600 times, and the precursor's own deposition thousands of times.", "rates": "Harmonic transition-state theory, on the adsorbates' own modes less a saddle's lowest, with those under 50 cm⁻¹ raised to that, and ideal gases with their full entropy. There's no tunnelling, and equivalent paths count once. Diffusion and a molecule's landing in its adsorbed state are assumed to have no barrier. An atom joins or leaves a solid, with no barrier, as a bare adatom. On a flat face a lone one usually lies well above the solid, so the last ligand may leave more easily at a real step or island. A metal atom can also do so with one of the face's O, as at a kink, and in a further run with one halogen. Either can give etching, which may or may not be real. Where DFT's layers of a compound film's own elements, or of Al or Zn, gather into islands, atoms also pass straight between those and the solids, which can speed etching as well as growth, though a step's values are a lone adatom's. Other atoms first have to leave theirs.", "simulation": "Our own mean-field rate equations, with 15 sites a nm² and nothing fitted to measurements, ran from the clean face for up to 100 cycles. Residues can go on building up for thousands, so even a growth that isn't marked as still changing may later fall, or stop. By-products never return, one with a metal, Si or B but no C or H leaves no faster than its vapour pressure in that functional allows (where it isn't also a reactant, and the calculated solids and 100 Pa of O2 can make it up; RPBE's is often many powers of ten above the others', and can give false etching), and the face keeps its structure. In a cycle, residues stay on top and block the face, and a solid that their chemical potentials favour is only noted. The precursor was also run by itself, on the steps that all its cycles on this face share, and once more with its metal's carbides, nitrides, oxides and phosphides free to grow and one atomic layer of the film within reach. Any carbon of its own can also become graphite, with no barrier, in a third such run, and in no other. In those three its own O, and its N except on a nitride, are crowded as its other fragments are. No other solid has a surface of its own, so the model can miss the growth of an oxide that ends a real window. The cycles ended sooner only where they repeated exactly, or were very slow to integrate. Any others are marked as still changing if their deposit varied by over 5% plus 0.005 atoms a nm² in the last 30, unless they swing. A swing's mean can depend on the time steps. The metal and each calculated compound of the film's two elements can grow, with no barrier to nucleation or to mixing, though a bare metal atom reaches a compound only through its pure solid, and one atomic layer of the earlier film can react in each cycle, or in the whole of a reactant's run by itself. Many windows rest on that depth. Pt2Si3 is left out, as it's unstable to PtSi and Si at 300 °C in all four functionals. Si or B that nothing takes up stays adsorbed, so its dose limits itself by assumption. Bare foreign adatoms that are under 1e-20 a site name no solid, unless the face also holds islands of them, or bare carbon chains. A gas whose solids weren't calculated is assumed to have another halide's vapour pressure: PtCl2 takes PtI2's. In rev-vdW-DF2 at 300 °C, 37 pairs of one metal's like chlorides, bromides and iodides, of which at least one was under 100 Pa, differed by a mean 0.8 powers of ten (6% of the free energy of vaporisation), and Mo's and Rh's fluorides by up to 4.", "crowding": "A fragment's binding weakens as in DFT's layers of it, or of one with the same two or more atoms other than H, and steeply beyond the densest, which a small cell can make too sharp for a large ligand. Any other, and NH3, is raised by the layer's spreading pressure times its van der Waals footprint, and if it's volatile by at most its binding. Any attraction in DFT's layers is left out, unless single atoms gather into islands. A gas with a calculated vapour pressure counts as volatile above 1e-4 Pa, a sharp switch that can itself start or stop the growth. Only this cycle's own layers lend their curves, so another cycle on this face may crowd the same fragment differently. A molecule that may lie on top of the layer takes almost no room, so one that evaporates slowly can pile up past a layer. A metal complex's saddle is raised as its reactants are, and any other by the mean of its two sides. There are no hydrogen bonds between unlike species, so NH3 and H2O are hindered too much. In 5678 of our rev-vdW-DF2 calculations of a fragment or a saddle in a layer of another, made after this rule was chosen, the mean rise was 0.52 eV, and 0.80 eV by this rule, whose mean error was 0.50 eV (77% of the rises' mean size). 40% of those layers were of O, CO, Cl or F, and 75% on pure metals. A full layer can jam, since a step's products need their whole size in it, which can give a false lack of growth. Growth can be very sensitive to those sizes: making one residue 7% smaller cut one cycle's a hundredfold, and giving fragments that differ only in H their own sizes, in place of one, moved some onsets by over 200 K, in several functionals alike. The model also assumes that H crowds only H, that bare metal atoms crowd only each other, that a co-reactant's own O, N, halogen, Si, B, Al or Zn species crowd only each other (but for O beside a halide or oxide precursor), and that all the rest crowd each other. In DFT's layers those groups do crowd each other. The assumption stands in for a real layer's defects and for reactions on top of it, so the groups' amounts can add up to more than a real face holds. One further run has a single group. Where a layer was calculated in two cells, and its lone fragment binds more strongly in the wider one than in the narrower, that gain is left out, as is any smaller repulsion."}, "checks_against_measurements": ["This model missed our pass mark against published processes (70% of each outcome right, and temperatures within 50 K, better than guessing their median and 75% in order). So did an earlier version, whose cases guided its changes. It ran at its own doses, on flat faces, and is fitted to no case, but wasn't built blind to any. Growth counted, self-limited or not, at any temperature that the paper tried, unless one foreign solid stayed favoured. The figures are rev-vdW-DF2's. Its new cases are too few for a pass. Of 6 processes that grew the metal, it grew it in 3, but all of those are just old cases with one more dose. In 6 that grew an oxide or a nitride, it grew no metal, but nothing else either. For 7 precursors, its temperatures of decomposition were a mean 219 K from the published ones (42% of the absolute temperature; +162 K with its sign), or 120 K (23%; +40 K) if their carbon can become graphite, against 85 K for guessing their median. Many of the published ones are only upper bounds, and one is disputed. On the old cases, which are no test of the changes, it grew the metal in 19 of the 24 that did (RPBE in 4, and rev-vdW-DF2 in 2 if every adsorbate crowds every other), and wrongly in 3 of the 11 that didn't. It was off by 78 K (16%; +58 K) in 18 lowest reported temperatures of growth, against 47 K for guessing, and by 267 K (50%; +255 K) in 8 of decomposition, or 126 K (24%; +37 K) with graphite, against 86 K. Temperatures outside 50 to 650 °C count as those ends, and without graphite 9 of the 15 precursors didn't decompose below 650 °C. Most of the processes that grew the metal burn the ligands of Ru, Rh or Ir, and none confirms the model's growth from a chloride, or of a silicide or an aluminide.", "Against the tabulated enthalpies of 26 whole reactions of 12 precursors (halides, carbonyls and RuO₄), for each molecule of precursor, the mean absolute error was 1.57 eV (47% of the mean size) in rev-vdW-DF2, 1.59 (47%) in r²SCAN+rVV10, 1.94 (57%) in optB88-vdW and 1.76 (52%) in RPBE. Every one was too far uphill in every method, so the methods' spread doesn't show this error. VASP repeated three of them in all but RPBE, and was a further 0.05 to 0.36 eV uphill (2% to 13% of the error). In rev-vdW-DF2, 93 differences between them of over 0.3 eV (5.1 on average) were 15% off, and 95% had the right sign. So rev-vdW-DF2 missed our pass mark (0.5 eV and 15%). For 3 that burn two precursors' ligands, the mean absolute error was 5.53 eV (8.9% of the mean size) in rev-vdW-DF2, 4.46 (7.1%) in r²SCAN+rVV10, 5.67 (9.1%) in optB88-vdW and 4.88 (7.8%) in RPBE. So rev-vdW-DF2 missed our pass mark (the same).", "Against 15 barriers of small molecules on Ru, Rh, Ir and NiAl, derived from measurements (three are those of functionals that match molecular beams, one of them RPBE), the mean absolute error was 0.41 eV (46% of the mean size) in rev-vdW-DF2, 0.50 (55%) in r²SCAN+rVV10, 0.35 (39%) in optB88-vdW and 0.16 (18%) in RPBE. On average rev-vdW-DF2 put the 7 from the gas 0.56 eV (77%) too low, the 5 splittings on the surface 0.29 eV (31%) too low and the 3 recombinations 0.28 eV (22%) too high. In rev-vdW-DF2, 29 differences between them of over 0.2 eV (0.87 on average) were 58% off, and 86% had the right sign. So rev-vdW-DF2 missed our pass mark (0.2 eV and 25%, with differences under 50% off and 85% right in sign). RPBE met it. Trends between faces are barely tested. No measured case had a halogen, a precursor or a large ligand, or was on Mo or a silicide.", "Against 9 binding energies of H, O and small molecules on Ru, Rh and Ir, derived from measurements, the mean absolute error was 0.33 eV (29% of the mean size) in rev-vdW-DF2, 0.49 (43%) in r²SCAN+rVV10, 0.33 (29%) in optB88-vdW and 0.29 (25%) in RPBE. In rev-vdW-DF2, all of them were too strong. RPBE's error is mostly that of NH₃ and two alkanes, which it binds too weakly or not at all. In rev-vdW-DF2, 7 differences between them of over 0.2 eV (0.61 on average) were 25% off, and 100% had the right sign. So rev-vdW-DF2 missed our pass mark (0.2 eV and 25%, with differences under 50% off and 85% right in sign). Trends between faces are barely tested. No measured case had a halogen, a precursor or a large ligand, or was on Mo or a compound."], "this_network": {"fragments": 88, "steps": {"with a saddle": 141, "with no saddle on their lowest proposed path": 5, "with an estimated top": 3, "dropped, since a fragment of theirs falls apart by itself": 2}, "layers": 22}, "how_steps_are_given": "Each functional's list is the reaction energy and the barrier (electronic, in eV), and log10 of the rate constant per second at 200, 300 and 400 °C. All are for the bare face, and count from reactants that lie apart, so crowding changes them. A rate is the constant times each reactant's coverage, and a landing's is for one site at its dose's pressure. The bonds and the prefactor are rev-vdW-DF2's, and the prefactor goes with the electronic barrier at 300 °C. The lists of fastest steps rank only scissions, chosen transfers and desorption, and not additions or most other reverse steps, which may be faster.", "cycle": {"simulation": "rev-vdW-DF2's at 350 °C", "outcome": "self-limited growth; a dose converts or removes nearly all of the main solid within reach, so the amounts may depend on that assumed depth", "its last cycle's balance for each Pt atom, to two figures, without traces but with side reactions, which an endless supply of gas can make huge": "PtCl2(CO)2(g) + 1.8 SiH3N(CH3)2(g) → PtSi(s) + 0.17 SiCl4(g) + 0.3 HN(CH3)2(g) + 1.5 CH3NCH2(g) + 0.65 SiCl2(g) + 2 CO(g) + 3.3 H2(g)", "route": "One closed route along that cycle's net flows, for one unit of PtSi. Others run beside it, so its net reaction needn't be the balance.", "net": {"reaction": "PtCl2(CO)2(g) + 2 SiH3N(CH3)2(g) → PtSi(s) + 2 CH3NCH2(g) + SiCl2(g) + 2 CO(g) + 4 H2(g)", "electronic energy, and free energy at 200, 300 and 400 °C with each gas at 1 bar, in eV": {"rev-vdW-DF2": [2.4, -1.94, -2.72, -3.5], "r²SCAN+rVV10": [2.99, -1.36, -2.13, -2.91], "optB88-vdW": [2.5, -1.85, -2.62, -3.4], "RPBE": [2.24, -2.1, -2.88, -3.66]}, "agreement": "The functionals agree on the sign at 300 °C, where they differ by up to 0.75 eV, or 29% of its mean size.", "by_other_methods": {"about": "Enthalpy at 298 K, partly from measurement. The gases and the solid's free atoms are in each method, in Gaussians, with rev-vdW-DF2's vibrations. The atoms condense by their elements' measured enthalpies of sublimation (CRC Handbook, 2000), and a compound forms from its elements in rev-vdW-DF2. It has no spin–orbit coupling, whose lowering of a heavy atom would put deposition further downhill. No rate or simulation uses it. Against the tabulated enthalpies of 12 reductions of gaseous halides and oxides by H₂, the mean absolute error was 0.46 eV (20% of the mean size) in ωB97M-V, 0.55 (23%) in ωB97M(2) and 0.35 (15%) in CCSD(T). So ωB97M-V missed our pass mark (0.5 eV and 15%). On the 26 reactions by which the slabs' methods were checked, the mean absolute error was 0.72 eV (21% of the mean size) in ωB97M-V, 0.85 (25%) in ωB97M(2) and 0.32 (9.4%) in CCSD(T). On the 3 that burn ligands, the mean absolute error was 1.68 eV (2.7% of the mean size) in ωB97M-V, 1.68 (2.7%) in ωB97M(2) and 0.32 (2.1%) in CCSD(T) (on the 1 that gave a value). No scored case had Rh or Ir.", "enthalpy_at_25_°C_eV": {"CCSD(T)": 1.31, "ωB97M-V": 1.14, "ωB97M(2)": 1.7}}}, "doses": [{"dose": "PtCl2(CO)2", "sum": "PtCl2(CO)2(g) + Si* → Pt* + SiCl2(g) + 2 CO(g)", "steps": [{"step": "PtCl2(CO)2(g) → PtCl2(CO)2*", "rev-vdW-DF2": [-1.77, 0.0, 3.7, 3.6, 3.6], "r²SCAN+rVV10": [-2.07, 0.0, 3.7, 3.6, 3.6], "optB88-vdW": [-1.81, 0.0, 3.7, 3.6, 3.6], "RPBE": [-0.18, 0.0, 1.0, 0.9, 0.8]}, {"step": "PtCl2(CO)2* → Pt(CO)2* + 2 Cl*, with no saddle by assumption", "note": "Many starts of PtCl2(CO)2* fell apart as they relaxed on the learned potential PET-MAD, so the simulation lets it split and rejoin with no saddle, beside any path that has one. DFT didn't test that.", "reaction_energy_eV": {"rev-vdW-DF2": -2.69, "r²SCAN+rVV10": -3.08, "optB88-vdW": -2.63, "RPBE": -3.33}}, {"step": "Pt(CO)2* → Pt(CO)* + CO*", "rev-vdW-DF2": [0.31, 0.62, 5.8, 6.9, 7.7], "r²SCAN+rVV10": [0.28, 0.75, 4.4, 5.8, 6.7], "optB88-vdW": [0.3, 0.6, 6.0, 7.1, 7.9], "RPBE": [0.2, 0.75, 4.4, 5.8, 6.7], "bonds_at_the_saddle": "Pt–C 2.75 Å", "log10_prefactor": 12.4}, {"step": "Pt(CO)* → Pt* + CO*", "rev-vdW-DF2": [1.42, 1.52, -3.3, -0.5, 1.4], "r²SCAN+rVV10": [1.51, 1.63, -4.5, -1.5, 0.6], "optB88-vdW": [1.4, 1.51, -3.3, -0.5, 1.4], "RPBE": [1.72, 1.84, -6.7, -3.4, -1.0], "bonds_at_the_saddle": "Pt–C 2.82 Å", "log10_prefactor": 12.8}, {"step": "CO* → CO(g)", "times": "2", "rev-vdW-DF2": [0.64, 0.64, 9.2, 10.2, 10.9], "r²SCAN+rVV10": [0.78, 0.78, 7.7, 9.0, 9.9], "optB88-vdW": [0.61, 0.61, 9.5, 10.5, 11.1], "RPBE": [0.34, 0.34, 12.4, 12.8, 13.1], "log10_prefactor": 15.9}, {"step": "Cl* + Si* → SiCl*", "rev-vdW-DF2": [0.25, 0.6, 6.0, 7.1, 7.9], "r²SCAN+rVV10": [0.47, 0.91, 2.8, 4.4, 5.6], "optB88-vdW": [0.22, 0.58, 6.2, 7.3, 8.1], "RPBE": [0.34, 0.79, 4.0, 5.5, 6.5], "bonds_at_the_saddle": "Si–Cl 2.35 Å", "log10_prefactor": 12.4}, {"step": "SiCl* + Cl* → SiCl2*", "rev-vdW-DF2": [0.47, 0.84, 3.8, 5.4, 6.5], "r²SCAN+rVV10": [0.6, 0.95, 2.7, 4.4, 5.6], "optB88-vdW": [0.43, 0.85, 3.8, 5.3, 6.4], "RPBE": [0.52, 0.99, 2.2, 4.0, 5.3], "bonds_at_the_saddle": "Si–Cl 3.04 Å", "log10_prefactor": 12.8}, {"step": "SiCl2* → SiCl2(g)", "rev-vdW-DF2": [2.11, 2.11, -4.5, -0.8, 1.8], "r²SCAN+rVV10": [2.44, 2.44, -7.9, -3.6, -0.6], "optB88-vdW": [2.11, 2.11, -4.5, -0.8, 1.8], "RPBE": [1.39, 1.39, 3.2, 5.6, 7.2], "log10_prefactor": 17.8}]}, {"dose": "SiH3N(CH3)2", "sum": "Pt* + 2 SiH3N(CH3)2(g) → PtSi(s) + 2 CH3NCH2(g) + 4 H2(g) + Si*", "steps": [{"step": "SiH3N(CH3)2(g) → SiH3N(CH3)2*", "times": "2", "rev-vdW-DF2": [-1.39, 0.0, 5.0, 4.9, 4.9], "r²SCAN+rVV10": [-1.63, 0.0, 5.0, 4.9, 4.9], "optB88-vdW": [-1.43, 0.0, 5.0, 4.9, 4.9], "RPBE": [-0.31, 0.0, 2.2, 1.9, 1.7]}, {"step": "SiH3N(CH3)2* → SiH2N(CH3)2* + H*", "times": "2", "note": "Its top is the highest of several saddles.", "rev-vdW-DF2": [-1.08, 0.34, 8.7, 9.3, 9.7], "r²SCAN+rVV10": [-1.25, 0.34, 8.7, 9.3, 9.7], "optB88-vdW": [-1.0, 0.42, 7.8, 8.5, 9.1], "RPBE": [-1.04, 0.47, 7.3, 8.1, 8.7], "bonds_at_the_saddle": "Si–H 1.60 Å", "log10_prefactor": 12.3}, {"step": "SiH2N(CH3)2* → N(CH3)2* + SiH2*", "times": "2", "rev-vdW-DF2": [0.54, 8.1, 9.0, 9.7], "r²SCAN+rVV10": [0.06, 0.63, 7.1, 8.2, 9.0], "optB88-vdW": [0.14, 0.55, 7.9, 8.9, 9.6], "RPBE": [-0.07, 0.54, 8.1, 9.0, 9.7], "bonds_at_the_saddle": "N–Si 2.56 Å", "log10_prefactor": 13.8}, {"step": "N(CH3)2* → CH3NCH2* + H*", "times": "2", "rev-vdW-DF2": [0.02, 0.76, 5.2, 6.4, 7.3], "r²SCAN+rVV10": [-0.12, 0.76, 5.3, 6.5, 7.3], "optB88-vdW": [0.04, 0.81, 4.8, 6.0, 6.9], "RPBE": [0.0, 0.86, 4.2, 5.5, 6.5], "bonds_at_the_saddle": "C–H 1.67 Å", "log10_prefactor": 13.1}, {"step": "CH3NCH2* → CH3NCH2(g)", "times": "2", "rev-vdW-DF2": [1.97, 1.97, -2.6, 0.8, 3.3], "r²SCAN+rVV10": [2.29, 2.29, -6.1, -2.0, 0.8], "optB88-vdW": [1.97, 1.97, -2.7, 0.8, 3.2], "RPBE": [1.31, 1.31, 4.3, 6.6, 8.1], "log10_prefactor": 18.1}, {"step": "SiH2* → SiH* + H*", "times": "2", "rev-vdW-DF2": [-0.39, 0.61, 7.3, 8.3, 9.0], "r²SCAN+rVV10": [-0.42, 0.65, 6.9, 8.0, 8.7], "optB88-vdW": [-0.35, 0.68, 6.6, 7.7, 8.5], "RPBE": [-0.4, 0.62, 7.3, 8.3, 9.0], "bonds_at_the_saddle": "Si–H 1.89 Å", "log10_prefactor": 13.7}, {"step": "SiH* → Si* + H*", "times": "2", "rev-vdW-DF2": [-0.32, 0.44, 9.1, 9.8, 10.3], "r²SCAN+rVV10": [-0.53, 0.49, 8.6, 9.4, 9.9], "optB88-vdW": [-0.29, 0.46, 8.8, 9.6, 10.1], "RPBE": [-0.44, 0.46, 8.8, 9.6, 10.1], "bonds_at_the_saddle": "Si–H 1.93 Å", "log10_prefactor": 13.6}, {"step": "2 H* → H2*", "times": "4", "rev-vdW-DF2": [1.23, 1.66, -3.5, -0.6, 1.4], "r²SCAN+rVV10": [1.59, 1.9, -6.1, -2.7, -0.3], "optB88-vdW": [1.2, 1.7, -4.0, -1.0, 1.1], "RPBE": [1.2, 1.7, -3.9, -0.9, 1.2], "bonds_at_the_saddle": "H–H 0.98 Å", "log10_prefactor": 14.0}, {"step": "H2* → H2(g)", "times": "4", "rev-vdW-DF2": [0.05, 0.05, 11.8, 11.7, 11.6], "r²SCAN+rVV10": [0.05, 0.05, 11.8, 11.8, 11.7], "optB88-vdW": [0.07, 0.07, 11.6, 11.5, 11.5], "RPBE": [-0.01, 0.0, 12.4, 12.3, 12.1], "log10_prefactor": 12.2}, {"step": "Pt* → Pt(s)", "reaction_energy_eV": {"rev-vdW-DF2": -0.51, "r²SCAN+rVV10": -0.51, "optB88-vdW": -0.49, "RPBE": -0.42}}, {"step": "Pt(s) + Si* → PtSi(s)", "reaction_energy_eV": {"rev-vdW-DF2": -1.54, "r²SCAN+rVV10": -1.6, "optB88-vdW": -1.52, "RPBE": -1.53}}]}]}, "competing_reactions": {"fastest_steps_of_each_reactant_and_ligand": {"PtCl2(CO)2*": [{"step": "PtCl2(CO)2* → PtCl(CO)2* + Cl*", "note": "Its lowest proposed path had no saddle. Any further barrier is the height of a pose on that path over the lowest one.", "rev-vdW-DF2": [-1.25, 0.0, 13.0, 13.1, 13.1], "r²SCAN+rVV10": [-1.48, 0.0, 13.0, 13.1, 13.1], "optB88-vdW": [-1.25, 0.0, 13.0, 13.1, 13.1], "RPBE": [-1.7, 0.0, 13.0, 13.1, 13.1], "log10_prefactor": 13.1}, {"step": "PtCl2(CO)2* → Pt(CO)2* + 2 Cl*, with no saddle by assumption", "values": "as above"}, {"step": "PtCl2(CO)2* → PtCl2(CO)* + CO*", "note": "Its top isn't a converged saddle, but is held where a learned potential's was.", "rev-vdW-DF2": [-0.44, 11.3, 11.6, 11.8], "r²SCAN+rVV10": [-0.62, 0.07, 12.2, 12.3, 12.4], "optB88-vdW": [-0.46, 0.09, 11.9, 12.1, 12.2], "RPBE": [-1.12, 0.0, 13.0, 13.1, 13.1], "log10_prefactor": 12.9}, {"step": "PtCl2(CO)2* → PtCl2(CO)2(g)", "rev-vdW-DF2": [1.77, 1.77, -1.2, 1.9, 4.1], "r²SCAN+rVV10": [2.07, 2.07, -4.4, -0.7, 1.8], "optB88-vdW": [1.81, 1.81, -1.7, 1.5, 3.8], "RPBE": [0.18, 0.18, 13.0, 13.1, 13.1], "log10_prefactor": 17.4}], "SiH3N(CH3)2*": [{"step": "SiH3N(CH3)2* → SiH2N(CH3)2* + H*", "values": "as above"}, {"step": "SiH3N(CH3)2* → N(CH3)2* + SiH3*", "rev-vdW-DF2": [-0.66, 0.46, 8.1, 8.9, 9.5], "r²SCAN+rVV10": [-0.78, 0.49, 7.8, 8.6, 9.2], "optB88-vdW": [-0.66, 0.52, 7.5, 8.4, 9.0], "RPBE": [-1.0, 0.53, 7.4, 8.3, 9.0], "bonds_at_the_saddle": "N–Si 2.02 Å", "log10_prefactor": 12.9}, {"step": "SiH3N(CH3)2* → SiH3N(CH3)2(g)", "rev-vdW-DF2": [1.39, 1.39, 4.3, 6.6, 8.2], "r²SCAN+rVV10": [1.63, 1.63, 1.7, 4.5, 6.4], "optB88-vdW": [1.43, 1.43, 3.8, 6.3, 7.9], "RPBE": [0.31, 0.31, 13.0, 13.1, 13.1], "log10_prefactor": 18.8}], "CO*": [{"step": "CO* → CO(g)", "values": "as above"}, {"step": "CO* → C* + O*", "rev-vdW-DF2": [0.87, 2.24, -11.6, -7.5, -4.7], "r²SCAN+rVV10": [0.71, 2.41, -13.4, -9.0, -6.0], "optB88-vdW": [0.82, 2.19, -11.1, -7.1, -4.3], "RPBE": [1.08, 2.52, -14.6, -10.0, -6.7], "bonds_at_the_saddle": "C–O 2.20 Å", "log10_prefactor": 12.2}]}, "the_precursor_alone": {"about": "One dose and purge of the precursor on the clean face at 400 °C, in rev-vdW-DF2's simulation.", "gases_given_off_less_taken_up_per_nm2": {"CO(g)": 18, "PtCl2(CO)2(g)": -8.9, "SiCl4(g)": 3.1, "SiCl2(g)": 0.16, "Cl2(g)": 0.02}, "left_on_each_nm2": {"Pt*": 7.8, "Cl*": 5.1}, "one_of_its_routes": "PtCl2(CO)2(g) → Pt* + 2 CO(g) + 2 Cl*", "steps": [{"step": "PtCl2(CO)2(g) → PtCl2(CO)2*", "values": "as above"}, {"step": "PtCl2(CO)2* → Pt(CO)2* + 2 Cl*, with no saddle by assumption", "values": "as above"}, {"step": "Pt(CO)2* → Pt(CO)* + CO*", "values": "as above"}, {"step": "Pt(CO)* → Pt* + CO*", "values": "as above"}, {"step": "CO* → CO(g)", "times": "2", "values": "as above"}]}, "by_thermodynamics": {"about": "Each reactant's most favourable overall reaction by itself or with the film, whatever its rate, among the calculated solids and this network's gases, by rev-vdW-DF2's free energy at 300 °C.", "PtCl2(CO)2": {"reaction": "4 PtSi(s) + PtCl2(CO)2(g) → 5/2 Pt2Si(s) + SiO2(s) + 2 C(s) + 1/2 SiCl4(g)", "electronic energy, and free energy at 200, 300 and 400 °C with each gas at 1 bar, in eV": {"rev-vdW-DF2": [-7.6, -6.58, -6.39, -6.19], "r²SCAN+rVV10": [-8.56, -7.54, -7.35, -7.15], "optB88-vdW": [-7.96, -6.94, -6.74, -6.54], "RPBE": [-6.26, -5.24, -5.05, -4.85]}, "agreement": "The functionals agree on the sign at 300 °C, where they differ by up to 2.30 eV, or 36% of its mean size."}, "SiH3N(CH3)2": {"reaction": "SiH3N(CH3)2(g) → 1/4 Si3N4(s) + 1/4 SiC(s) + H2(g) + 7/4 CH4(g)", "electronic energy, and free energy at 200, 300 and 400 °C with each gas at 1 bar, in eV": {"rev-vdW-DF2": [-2.97, -3.84, -4.0, -4.16], "r²SCAN+rVV10": [-3.24, -4.11, -4.27, -4.43], "optB88-vdW": [-3.0, -3.87, -4.04, -4.19], "RPBE": [-2.63, -3.5, -3.66, -3.82]}, "agreement": "The functionals agree on the sign at 300 °C, where they differ by up to 0.61 eV, or 15% of its mean size."}}, "decomposition_in_the_gas": {"method": "Single points in Gaussian bases in our DFT code, on PBE0-D3(BJ) structures, for the single steps that a search with the learned potential OrbMol-v2 found likeliest. Saddles have transition-state theory's rates, and bonds that break without one a ceiling, from rejoining at every collision. The rates are for 10 Pa of the vapour in 100 Pa of N2, and are forward ones alone, so less is lost where the products rejoin. Surfaces, chains and routes of several steps aren't counted, and can be far faster. Against 5 measured rates of silanes' and aluminium alkyls' eliminations at high pressure, the rates were off by a mean factor of 18.1 in ωB97M-V, 19.8 in PBE0-D3(BJ) and 86.0 in r²SCAN-D4. As free-energy barriers, in ωB97M-V, 8 differences between them of over 0.2 eV (0.68 on average) were 29% off, and 100% had the right sign. So ωB97M-V missed our pass mark (tenfold, with differences under 50% off and 85% right in sign). No transition metal's rate was checked, nor the slowing at low pressure. These rates aren't in the simulation.", "PtCl2(CO)2": {"fastest_at_400_°C": "PtCl2(CO)2 → PtCl2(CO) + CO", "log10 of a ceiling on the calculated channels' forward rate per second at 200, 300 and 400 °C": {"ωB97M-V": [-1.7, 0.8, 2.4], "PBE0-D3(BJ)": [-3.1, -0.3, 1.5], "r²SCAN-D4": [-3.8, -0.8, 1.1], "ωB97M(2)": [-2.8, 0.0, 1.8], "CCSD(T)": [-2.1, 0.5, 2.2]}}, "SiH3N(CH3)2": {"fastest_at_400_°C": "SiH3N(CH3)2 → SiHN(CH3)2 + H2", "log10 of the calculated channels' forward rate per second at 200, 300 and 400 °C": {"ωB97M-V": [-14.8, -9.8, -6.3], "PBE0-D3(BJ)": [-13.4, -8.7, -5.3], "r²SCAN-D4": [-12.9, -8.3, -4.9], "ωB97M(2)": [-15.8, -10.6, -7.0], "CCSD(T)": [-15.0, -10.0, -6.5]}}}}, "simulated_growth": {"about": "Simulated every 25 °C. Growth is the metal's atoms a nm² in the last cycle, and counts from 0.15. It's unlimited, as in chemical vapour deposition, if it's over 30 or if a dose of the precursor by itself still deposits over a quarter as much after 200 to 1,900 s of it, on the shared steps, which lack any traps or routes that this cycle's add. That deposit may then still be changing, by tenfold or more. What one reactant deposits otherwise is named at about that share, and etching is a net loss of the metal. Such rates assume an endless supply of gas. Self-limited growth needn't be saturated, since the cycle may clear the residues that stop a reactant by itself. A window is where growth is self-limited, the metal's share of the deposit is within 9 at.% of the film's, the precursor doesn't go on depositing with its residues, and no foreign solid is named. One is named only if it's favoured at the end of every dose (in unlimited growth, of the precursor's), among the elements and the incomplete set of compounds, nearly all binary, that were calculated. The face also has to hold over one atom a nm² of each of its foreign elements, even if only in whole ligands, so a solid may be favoured within a window too. Of several, the one that gains most for each of its atoms is named, though another may be more stable. All four functionals put every checked deposition from a halide, a carbonyl or RuO4 too far uphill, by about half of its enthalpy's mean size, so a lack of growth, or etching, may be false even where they agree.", "doubt": "Any metal from the precursor by itself grows at this compound face's rates, though it would soon cover the face, so such growth may be false. The precursor's carbon has no sink in the model's main runs, so any that stays shuts the face, and limits the growth by assumption. A lack of deposition by the precursor alone, or a window's upper end, is therefore no sign that it's stable. In the other limit, if its carbon can also become graphite with no barrier, which may be too easy, the precursor alone first goes on depositing at 450 °C in rev-vdW-DF2. Only bare C atoms and chains become graphite, so any other fragments can jam the face, and delay that by over 100 K. In rev-vdW-DF2 at 325 to 400 °C a dose converts or removes nearly all of the main solid in the one layer within reach, so with a deeper reach it might go on. Near or below the simulated amounts of Pt* and Si*, DFT's layers rebuild the face or react, so their saturation is unsure, and a real face may go on reacting.", "rev-vdW-DF2": {"°C": [100, 150, 200, 250, 300, 350, 400], "Pt in a cycle": [0, 0, 0.062, 1.8, 9.6, 19, 18], "Si in a cycle": [0, 0, 0.062, 1.8, 9.6, 19, 18], "Pt from the precursor alone, with no sink for its carbon": [0, 0, 0, 0, 0, 0, 0.042], "Pt from the precursor alone, if its residues can form solids, and its carbon graphite, with no barrier": [0, 0, 0, 0, 0, 0, 0.042], "C left in broken ligands by its first dose": [0, 0, 0, 0, 0, 0, 0], "at_200_°C_where_the_cycles_give_no_growth": {"left_on_each_nm2": {"Si*": 16, "Pt(CO)*": 6.0, "H*": 5.0}, "most_limiting_step": "Pt(CO)* → Pt* + CO*, in the dose and purge of SiH3N(CH3)2. Its barrier on the bare face is 1.52 eV. Made ten times faster both ways, it raises the growth a few cycles later from 0.062 to 0.6, the most of 22 tried that pile up no residue. Over the last 20 of 200 more cycles the mean growth is 0.6 with that haste, and 0.062 without. It makes a bare adatom, which real growth may not need."}}, "r²SCAN+rVV10": {"°C": [100, 150, 200, 250, 300, 350, 400], "Pt in a cycle": [0, 0, 0, 0.17, 3.0, 11, 18], "Si in a cycle": [0, 0, 0, 0.17, 3.0, 11, 18], "Pt from the precursor alone, with no sink for its carbon": [0, 0, 0, 0, 0, 0, 0], "Pt from the precursor alone, if its residues can form solids, and its carbon graphite, with no barrier": [0, 0, 0, 0, 0, 0, 0], "still_changing_in_the_last_cycle": "125 °C", "C left in broken ligands by its first dose": [0, 0, 0, 0, 0, 0, 0], "at_225_°C_where_the_cycles_give_no_growth": {"left_on_each_nm2": {"Si*": 16, "Pt(CO)*": 6.1, "H*": 5.1}, "most_limiting_step": "Pt(CO)* → Pt* + CO*, in the dose and purge of SiH3N(CH3)2. Its barrier on the bare face is 1.63 eV. Made ten times faster both ways, it raises the growth a few cycles later from 0.028 to 0.27, the most of 21 tried that pile up no residue. Over the last 20 of 200 more cycles the mean growth is 0.27 with that haste, and 0.028 without. It makes a bare adatom, which real growth may not need."}}, "optB88-vdW": {"°C": [100, 150, 200, 250, 300, 350, 400], "Pt in a cycle": [0, 0, 0.068, 2.0, 9.8, 19, 19], "Si in a cycle": [0, 0, 0.068, 2.0, 9.8, 19, 19], "Pt from the precursor alone, with no sink for its carbon": [0, 0, 0, 0, 0, -0.011, 0.03], "Pt from the precursor alone, if its residues can form solids, and its carbon graphite, with no barrier": [0, 0, 0, 0, 0, -0.011, 0.03], "still_changing_in_the_last_cycle": "125 °C", "C left in broken ligands by its first dose": [0, 0, 0, 0, 0, 0, 0], "at_200_°C_where_the_cycles_give_no_growth": {"left_on_each_nm2": {"Si*": 12, "Pt(CO)*": 6.0, "H*": 5.1}, "most_limiting_step": "Pt(CO)* → Pt* + CO*, in the dose and purge of SiH3N(CH3)2. Its barrier on the bare face is 1.51 eV. Made ten times faster both ways, it raises the growth a few cycles later from 0.068 to 0.65, the most of 20 tried that pile up no residue. Over the last 20 of 200 more cycles the mean growth is 0.65 with that haste, and 0.068 without. It makes a bare adatom, which real growth may not need."}}, "RPBE": {"°C": [100, 150, 200, 250, 300, 350, 400], "Pt in a cycle": [0, 0, 0, 0, 0.058, 0.25, 0.37], "Si in a cycle": [-0.0084, 0, 0.014, 0, 0.076, 0.13, 0.19], "Pt from the precursor alone, with no sink for its carbon": [0, 0, 0, 0, 0, 0, 0], "Pt from the precursor alone, if its residues can form solids, and its carbon graphite, with no barrier": [0, 0, 0, 0, 0, 0, 0], "still_changing_in_the_last_cycle": "125 and 250 to 275 °C", "where_the_film_loses_almost_only_Si,_which_can't_last": "75 to 100 °C", "C left in broken ligands by its first dose": [0, 0, 0, 0, 0, 0, 0], "at_300_°C_where_the_cycles_give_no_growth": {"left_on_each_nm2": {"Pt(CO)*": 6.0, "H*": 1.2}}}, "rev-vdW-DF2, if every adsorbate crowds every other": {"50 to 225 °C": "no growth of PtSi", "250 to 275 °C": "self-limited growth, with solid SiO2 favoured", "350 to 425 °C": "no growth of PtSi", "450 to 575 °C": "unlimited growth, off the film's composition", "600 to 650 °C": "unlimited growth; a dose converts or removes nearly all of the main solid within reach, so the amounts may depend on that assumed depth"}, "rev-vdW-DF2, if a metal atom can join or leave the film with one halogen, as at a kink": {"50 to 150 °C": "no growth of PtSi", "175 to 200 °C": "no growth of PtSi, with solid SiO2 favoured", "225 to 275 °C": "self-limited growth, with solid SiC favoured", "325 to 550 °C": "self-limited growth; a dose converts or removes nearly all of the main solid within reach, so the amounts may depend on that assumed depth", "575 to 650 °C": "unlimited growth; a dose converts or removes nearly all of the main solid within reach, so the amounts may depend on that assumed depth"}}, "one_simulated_cycle": {"about": "Cycle 7 of rev-vdW-DF2's simulation at 350 °C, on each nm². Only the largest amounts are given.", "doses": [{"dose": "PtCl2(CO)2", "gases_given_off_less_taken_up": {"CO(g)": 37, "PtCl2(CO)2(g)": -19, "SiCl2(g)": 12, "SiCl4(g)": 3.2, "CH3(g)": 0.22, "HCl(g)": 0.14, "SiHCl3(g)": 0.028}, "left_after_its_purge": {"Pt*": 9.8, "Cl*": 5.1}, "change_in_solids": {"Pt2Si(s)": 8.1, "PtSi(s)": -7.5, "Pt3Si(s)": 0.046, "Pt(s)": 0.041}}, {"dose": "SiH3N(CH3)2", "gases_given_off_less_taken_up": {"H2(g)": 62, "SiH3N(CH3)2(g)": -34, "CH3NCH2(g)": 28, "HN(CH3)2(g)": 5.7, "HCN(g)": 0.22, "SiCl2(g)": 0.16, "HCl(g)": 0.011}, "left_after_its_purge": {"Si*": 16, "Cl*": 4.8, "CH3*": 0.22, "H*": 0.2}, "change_in_solids": {"PtSi(s)": 26, "Pt2Si(s)": -8.1, "Pt3Si(s)": -0.046, "Pt(s)": -0.041}}]}, "simulated_window_up_to_400_°C": {"rev-vdW-DF2": "300 to 400 °C", "r²SCAN+rVV10": "350 to 400 °C", "optB88-vdW": "325 to 400 °C", "RPBE": "none", "agreement": "The functionals disagree on whether there is one.", "rev-vdW-DF2, if every adsorbate crowds every other": "300 to 325 °C", "rev-vdW-DF2, if a metal atom can join or leave the film with one halogen, as at a kink": "300 to 400 °C", "what the precursor's own deposition leaves of each window if its carbon can also become graphite with no barrier": {"rev-vdW-DF2": "300 to 400 °C", "r²SCAN+rVV10": "350 to 400 °C", "optB88-vdW": "325 to 400 °C"}, "self-limited growth, without the window's other conditions": {"rev-vdW-DF2": "225 to 400 °C", "r²SCAN+rVV10": "250 to 400 °C", "optB88-vdW": "225 to 400 °C", "RPBE": "325 to 400 °C"}}}